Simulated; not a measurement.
{"material": "Rh(111) on YF₃(001) (β-YF₃ structure)", "family": "metal films on oxides and halides", "design": {"metal": "Rh(111)", "substrate": "YF3(001)"}, "interface": "Rh(111) on YF₃(001) (β-YF₃ structure)", "metal_structure": "fcc", "model": "A clean film on a clean face, at 0 K. It is strained to a common cell with at least six of its atoms to a layer, and never to a smaller one or a multiple of that, even where the two lattices match, so it usually meets the face at many different sites. The work of adhesion is the work to part them, or twice the metal's surface energy if that is less. The contact angle follows from it by the Young–Dupré equation.", "method": "r²SCAN+rVV10 with PAW at 450 eV, in the DFT code. The learned potential PET-MAD searched for the face's reconstruction and the film's placing, and DFT relaxed the lowest that it found, with the ceramic's lower half held and the film's outer layers rigid. There is no dipole correction. Each material's crystal and surface energy, and an insulator's band edges, were calculated once beforehand, and aren't among this design's timed runs.", "check_against_measurements": {"summary": "The work of adhesion was compared with published wetting, mostly read at second hand (Harding 1970, Ogino 1973, Li 1992, Gladkikh 2015, and others). Nearly all is of liquid drops, whose works were divided by 0.78, the median ratio of the liquids' measured tensions to the calculated surface energies. On 46 pairs, changes were 0.73 J/m² off, against 0.84 for predicting none, but changes of substrate alone were no better than predicting none, and Fe, Co and Ni on silica came out about 1 J/m² too low. So the least change is supported only for a change of metal. A single contact angle, fitted to all pairs, does better, at 0.60. Pairs that reacted in the laboratory were left out, though some are allowed here, such as Ti on MgO. The angle was not scored, and the height and the barrier are unchecked. Three pairs that were found later, on Y₂O₃ and BaTiO₃, were missed by 0.4 to 0.6 J/m², and leave those figures nearly as they are. Only 16 of the listed crystals were compared, so the rest are unchecked, as are films of Sb, Bi and compounds.", "properties": {"work of adhesion": {"bar": "missed, with an error in a change of 0.73 J/m² where at most 0.45 was allowed, and 73% of signs right where 80% were needed", "least_change_taken_as_resolved": "0.8 J/m²"}}, "failed": {"a work of adhesion's change between two substrates": "an error in a change of 0.68 J/m², against a bar of 0.45 and 0.60 for predicting no change"}}, "work_of_adhesion_J_per_m2": 0.79, "work_to_part_J_per_m2": 0.79, "work_to_part_before_sides_relax_J_per_m2": 1.04, "work_to_part_by_PET_MAD_J_per_m2": 0.51, "given_back_as_sides_relax_J_per_m2": {"film": 0.03, "ceramic": 0.22}, "contact_angle_degrees": 135, "metal_surface_energy_J_per_m2": 2.67, "ceramic_surface_energy_mean_of_both_faces_J_per_m2": 1.05, "first_layer_above_highest_ceramic_atom_angstrom": 2.23, "first_layer_to_nearest_ceramic_atom": {"Rh–F": {"least_angstrom": 2.24, "mean_angstrom": 2.84, "film_atoms": 14, "film_atoms_near_the_least": 6, "near_means_within_angstrom": 0.35}, "Rh–Y": {"least_angstrom": 2.85, "mean_angstrom": 3.51, "film_atoms": 14, "film_atoms_near_the_least": 2, "near_means_within_angstrom": 0.35}}, "in_the_top_angstrom_of_a_cell_of_the_bare_face": "3 F and 1 Y", "area_angstrom2": 87.0, "film_principal_strains": [0.0369, -0.0351], "angle_as_laid_between_film_shortest_in_plane_bond_and_face_shortest_repeat_degrees": 10.2, "k_mesh": [4, 2, 1], "electron_barrier_with_HSE06_edges_eV": 4.69, "ceramic_HSE06_gap_on_its_mesh_eV": 10.32, "barrier_range_over_the_middle_atoms_eV": 1.02, "barrier_definition": "The bulk's HSE06 conduction edge, lined up on the electrostatic potential at the slab's middle atoms, less the slab's r²SCAN+rVV10 Fermi level. The range is the span of those atoms' line-ups. That span is between single sites of a thin, relaxed slab, and isn't the mean's error. In 173 test designs the innermost atoms alone moved the mean by at most about 0.25 eV.", "bulk_HSE06_and_r2SCAN_edges_seconds_on_16_CPUs": 31, "crystals": ["YF₃ is indexed in Pnma, with a = 6.364 Å, b = 6.838 Å, c = 4.347 Å, as DFT relaxed it. It started from the Crystallography Open Database's entry 4124705, which PET-MAD relaxed first."], "structure_relaxed_by_PET_MAD": {"cell_angstrom": [[0.0, 6.838, 0.0], [-12.729, 0.0, 0.0], [0.0, 0.0, 27.858]], "elements": ["F", "F", "F", "F", "F", "F", "Y", "Y", "Y", "Y", "F", "F", "F", "F", "F", "F", "F", "F", "F", "F", "F", "F", "Y", "Y", "Y", "Y", "F", "F", "F", "F", "F", "F", "F", "F", "F", "F", "F", "F", "Y", "Y", "Y", "Y", "F", "F", "F", "F", "F", "F", "F", "F", "F", "F", "F", "F", "Y", "Y", "Y", "Y", "F", "F", "F", "F", "F", "F", "Rh", "Rh", "Rh", "Rh", "Rh", "Rh", "Rh", "Rh", "Rh", "Rh", "Rh", "Rh", "Rh", "Rh", "Rh", "Rh", "Rh", "Rh", "Rh", "Rh", "Rh", "Rh", "Rh", "Rh", "Rh", "Rh", "Rh", "Rh", "Rh", "Rh", "Rh", "Rh", "Rh", "Rh", "Rh", "Rh", "Rh", "Rh", "Rh", "Rh", "Rh", "Rh", "Rh", "Rh", "Rh", "Rh", "Rh", "Rh", "Rh", "Rh", "Rh", "Rh", "Rh", "Rh", "Rh", "Rh"], "positions_angstrom": [[-3.843, 3.184, 5.501], [-10.208, 3.184, 5.501], [-3.842, 0.232, 5.5], [-10.207, 0.232, 5.5], [-6.093, 5.128, 6.167], [-12.457, 5.128, 6.167], [-2.383, 1.709, 6.3], [-8.748, 1.709, 6.3], [-3.988, 5.128, 6.665], [-10.352, 5.128, 6.665], [-0.283, 1.709, 6.825], [-6.647, 1.709, 6.825], [-2.026, 3.858, 6.897], [-8.39, 3.858, 6.897], [-2.026, 6.398, 6.897], [-8.39, 6.398, 6.897], [-5.208, 3.779, 8.04], [-11.573, 3.779, 8.04], [-5.208, 6.478, 8.039], [-11.573, 6.478, 8.039], [-3.347, 1.71, 8.199], [-9.711, 1.71, 8.199], [-0.738, 5.129, 8.245], [-7.102, 5.129, 8.245], [-5.532, 1.71, 8.853], [-11.897, 1.71, 8.853], [-3.043, 5.129, 8.955], [-9.408, 5.129, 8.955], [-1.056, 2.987, 9.094], [-7.421, 2.987, 9.094], [-1.056, 0.432, 9.094], [-7.421, 0.432, 9.094], [-4.216, 2.987, 10.281], [-10.571, 2.991, 10.266], [-4.212, 0.43, 10.274], [-10.573, 0.436, 10.269], [-6.136, 5.142, 10.431], [-12.493, 5.128, 10.418], [-2.336, 1.704, 10.524], [-8.699, 1.719, 10.556], [-3.909, 5.125, 11.07], [-10.305, 5.135, 11.024], [-0.123, 1.707, 11.154], [-6.492, 1.718, 11.148], [-2.02, 3.825, 11.283], [-8.445, 3.861, 11.373], [-2.045, 6.416, 11.313], [-8.433, 6.427, 11.354], [-5.167, 3.886, 12.527], [-11.464, 3.87, 12.546], [-5.117, 6.403, 12.545], [-11.496, 6.372, 12.548], [-3.324, 1.724, 12.524], [-9.733, 1.697, 12.54], [-0.758, 5.111, 12.663], [-7.087, 5.16, 12.68], [-5.412, 1.741, 13.085], [-11.821, 1.695, 13.108], [-2.852, 5.014, 13.355], [-9.041, 5.235, 13.623], [-0.799, 3.103, 13.642], [-7.229, 3.084, 13.611], [-0.882, 0.292, 13.602], [-7.142, 0.408, 13.616], [-15.044, 8.913, 15.886], [-14.066, 13.353, 15.824], [-13.164, 10.853, 15.84], [-17.691, 9.398, 15.9], [-16.833, 6.953, 15.86], [-15.904, 11.368, 15.744], [-20.431, 9.879, 15.817], [-19.526, 7.422, 15.839], [-18.602, 11.827, 15.873], [-23.204, 10.358, 15.869], [-22.295, 7.927, 15.862], [-21.396, 12.316, 15.81], [-24.949, 8.409, 15.979], [-24.085, 12.81, 15.848], [-14.682, 10.416, 18.004], [-13.765, 7.976, 18.047], [-12.86, 12.347, 17.959], [-17.356, 10.917, 18.024], [-16.475, 8.452, 18.022], [-15.54, 12.856, 17.977], [-20.122, 11.388, 17.989], [-19.217, 8.94, 18.006], [-18.309, 13.343, 18.005], [-22.843, 11.872, 18.024], [-21.898, 9.437, 17.981], [-21.038, 6.971, 18.0], [-24.646, 9.927, 18.046], [-23.733, 7.472, 18.042], [-14.338, 11.916, 20.171], [-13.428, 9.473, 20.171], [-12.519, 7.031, 20.171], [-17.065, 12.404, 20.171], [-16.156, 9.962, 20.171], [-15.247, 7.519, 20.171], [-19.793, 12.892, 20.171], [-18.884, 10.45, 20.171], [-17.974, 8.008, 20.171], [-22.52, 13.381, 20.171], [-21.611, 10.939, 20.171], [-20.702, 8.496, 20.171], [-24.339, 11.427, 20.171], [-23.43, 8.985, 20.171], [-14.944, 8.985, 22.358], [-14.035, 13.381, 22.358], [-13.125, 10.939, 22.358], [-17.671, 9.473, 22.358], [-16.762, 7.031, 22.358], [-15.853, 11.427, 22.358], [-20.399, 9.962, 22.358], [-19.49, 7.519, 22.358], [-18.581, 11.916, 22.358], [-23.126, 10.45, 22.358], [-22.217, 8.008, 22.358], [-21.308, 12.404, 22.358], [-24.945, 8.496, 22.358], [-24.036, 12.892, 22.358]]}, "structure_relaxed_by_DFT": {"cell_angstrom": [[0.0, 6.838, 0.0], [-12.729, 0.0, 0.0], [0.0, 0.0, 27.858]], "elements": ["F", "F", "F", "F", "F", "F", "Y", "Y", "Y", "Y", "F", "F", "F", "F", "F", "F", "F", "F", "F", "F", "F", "F", "Y", "Y", "Y", "Y", "F", "F", "F", "F", "F", "F", "F", "F", "F", "F", "F", "F", "Y", "Y", "Y", "Y", "F", "F", "F", "F", "F", "F", "F", "F", "F", "F", "F", "F", "Y", "Y", "Y", "Y", "F", "F", "F", "F", "F", "F", "Rh", "Rh", "Rh", "Rh", "Rh", "Rh", "Rh", "Rh", "Rh", "Rh", "Rh", "Rh", "Rh", "Rh", "Rh", "Rh", "Rh", "Rh", "Rh", "Rh", "Rh", "Rh", "Rh", "Rh", "Rh", "Rh", "Rh", "Rh", "Rh", "Rh", "Rh", "Rh", "Rh", "Rh", "Rh", "Rh", "Rh", "Rh", "Rh", "Rh", "Rh", "Rh", "Rh", "Rh", "Rh", "Rh", "Rh", "Rh", "Rh", "Rh", "Rh", "Rh", "Rh", "Rh", "Rh", "Rh"], "positions_angstrom": [[-3.843, 3.184, 5.501], [-10.208, 3.184, 5.501], [-3.842, 0.232, 5.5], [-10.207, 0.232, 5.5], [-6.093, 5.128, 6.167], [-12.457, 5.128, 6.167], [-2.383, 1.709, 6.3], [-8.748, 1.709, 6.3], [-3.988, 5.128, 6.665], [-10.352, 5.128, 6.665], [-0.283, 1.709, 6.825], [-6.647, 1.709, 6.825], [-2.026, 3.858, 6.897], [-8.39, 3.858, 6.897], [-2.026, 6.398, 6.897], [-8.39, 6.398, 6.897], [-5.208, 3.779, 8.04], [-11.573, 3.779, 8.04], [-5.208, 6.478, 8.039], [-11.573, 6.478, 8.039], [-3.347, 1.71, 8.199], [-9.711, 1.71, 8.199], [-0.738, 5.129, 8.245], [-7.102, 5.129, 8.245], [-5.532, 1.71, 8.853], [-11.897, 1.71, 8.853], [-3.043, 5.129, 8.955], [-9.408, 5.129, 8.955], [-1.056, 2.987, 9.094], [-7.421, 2.987, 9.094], [-1.056, 0.432, 9.094], [-7.421, 0.432, 9.094], [-4.217, 2.988, 10.255], [-10.568, 2.994, 10.247], [-4.215, 0.43, 10.25], [-10.572, 0.434, 10.256], [-6.142, 5.142, 10.394], [-12.489, 5.132, 10.389], [-2.34, 1.706, 10.52], [-8.697, 1.721, 10.556], [-3.915, 5.126, 11.059], [-10.293, 5.137, 11.038], [-0.128, 1.704, 11.123], [-6.491, 1.719, 11.12], [-2.03, 3.832, 11.252], [-8.443, 3.866, 11.347], [-2.056, 6.411, 11.281], [-8.428, 6.429, 11.337], [-5.179, 3.882, 12.479], [-11.473, 3.87, 12.505], [-5.123, 6.406, 12.5], [-11.506, 6.371, 12.522], [-3.328, 1.73, 12.49], [-9.74, 1.698, 12.512], [-0.761, 5.112, 12.618], [-7.079, 5.158, 12.661], [-5.412, 1.745, 13.08], [-11.827, 1.696, 13.093], [-2.853, 5.015, 13.333], [-9.044, 5.235, 13.572], [-0.821, 3.11, 13.573], [-7.268, 3.072, 13.548], [-0.916, 0.289, 13.54], [-7.151, 0.413, 13.579], [-15.018, 8.907, 15.838], [-14.034, 13.34, 15.779], [-13.158, 10.834, 15.802], [-17.681, 9.394, 15.851], [-16.803, 6.948, 15.827], [-15.89, 11.366, 15.741], [-20.409, 9.875, 15.763], [-19.526, 7.405, 15.791], [-18.576, 11.819, 15.835], [-23.177, 10.36, 15.836], [-22.265, 7.926, 15.825], [-21.395, 12.309, 15.764], [-24.933, 8.399, 15.91], [-24.066, 12.803, 15.827], [-14.662, 10.405, 17.976], [-13.751, 7.972, 18.002], [-12.846, 12.35, 17.946], [-17.344, 10.902, 17.99], [-16.46, 8.441, 17.992], [-15.531, 12.849, 17.953], [-20.106, 11.382, 17.947], [-19.202, 8.935, 17.964], [-18.296, 13.336, 17.973], [-22.824, 11.861, 17.99], [-21.892, 9.425, 17.955], [-21.015, 6.972, 17.963], [-24.638, 9.92, 18.008], [-23.715, 7.464, 18.011], [-14.324, 11.905, 20.12], [-13.415, 9.463, 20.12], [-12.505, 7.021, 20.12], [-17.051, 12.394, 20.12], [-16.142, 9.952, 20.12], [-15.233, 7.509, 20.12], [-19.779, 12.882, 20.12], [-18.87, 10.44, 20.12], [-17.961, 7.998, 20.12], [-22.507, 13.371, 20.12], [-21.597, 10.928, 20.12], [-20.688, 8.486, 20.12], [-24.325, 11.417, 20.12], [-23.416, 8.975, 20.12], [-14.93, 8.975, 22.308], [-14.021, 13.371, 22.308], [-13.112, 10.928, 22.308], [-17.658, 9.463, 22.308], [-16.748, 7.021, 22.308], [-15.839, 11.417, 22.308], [-20.385, 9.952, 22.308], [-19.476, 7.509, 22.308], [-18.567, 11.905, 22.308], [-23.113, 10.44, 22.308], [-22.204, 7.998, 22.308], [-21.294, 12.394, 22.308], [-24.931, 8.486, 22.308], [-24.022, 12.882, 22.308]]}, "run_times": ["search of a film's placings with PET-MAD (120 atoms): 110 s on 16 vCPUs (AMD EPYC).", "r²SCAN+rVV10 relaxation of a slab, 5 runs (56 to 120 atoms): 25 to 327 s each on 16 vCPUs (AMD EPYC, Intel Xeon).", "r²SCAN+rVV10 levels of a slab (120 atoms): 73 s on 16 vCPUs (AMD EPYC)."]}